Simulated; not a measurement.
{"formula": "MgMoTeO6", "space_group": "P2_12_12", "property": "spin–orbit splittings at the band edges", "method": {"name": "r²SCAN with spin–orbit coupling", "program": "dft", "known_error": "In our tests on 11 semiconductors with no atom heavier than tellurium, r²SCAN's split-off energies were typically 5% under the measured ones (in Carrier and Wei, arXiv:cond-mat/0403409), while its gaps are usually too narrow, and its spin splittings have had only one test against measurement (Sakano et al., arXiv:1205.3005)."}, "notes": ["The bands, and so the gap, were made self-consistent with spin–orbit coupling, with no atom moved.", "Coordinates of k are in the reciprocal axes of the conventional cell.", "The remaining notes are on the crystal's structure and ground state.", "In a wide-gap oxide of Ti, V, Nb, Ta, Mo or W, the gap in r²SCAN+rVV10 is typically 0 to 15% below the measured edge of absorption, by our tests."], "values": {"r²SCAN_gap_without_the_coupling_eV": 3.33, "r²SCAN_gap_with_the_coupling_eV": 3.3, "valence_top_at": "near k = (0.35, 0.38, 0.5)", "conduction_bottom_at": "near k = (0.47, 0, 0.5)", "valence_spin_splitting_meV": 22, "conduction_spin_splitting_meV": 18, "conduction_spin_splitting_coefficient_α_eV_Å": 0.28}, "structure": {"cell": {"a": 5.019, "b": 5.255, "c": 8.816}, "sites": [["Mg", "2a", 0, 0, 0.0317], ["Mo", "2b", 0, 0.5, 0.6889], ["Te", "2b", 0, 0.5, 0.2465], ["O", "4c", 0.1492, 0.2831, 0.5721], ["O", "4c", 0.2233, 0.671, 0.1065], ["O", "4c", 0.2346, 0.1733, 0.2067]], "relaxed_in": "r²SCAN+rVV10", "starting_structure": "a measured one from the Crystallography Open Database"}, "ground_state": {"method": "r²SCAN+rVV10", "program": "dft", "energy_above_hull_meV_per_atom": 11, "magnetic_order": "none"}, "notes_on_the_results": {"notes": ["Without the coupling, neither edge is a threefold level that lies clear of the other bands, so no split-off energy is given.", "Spins at the valence edge: the band's two branches lie 22 meV apart. The edge is a valley away from the k-points at which time reversal makes them meet, so it has no Rashba coefficient.", "Spins at the conduction edge: the band's two branches lie 18 meV apart. The edge lies 0.033 Å⁻¹ from the zone-boundary point k = (0.5, 0, 0.5), where time reversal makes them meet, and 4.6 meV lower than the band there. Near that point they part by 2αk, with a linear coefficient α of 0.28 eV Å along [1 0 0] and next to nothing across it. The spins keep mostly to one axis, along [1 0 0]. Their component along it makes up 100% of their squared length, with each direction of k weighted by its splitting squared."]}, "run_times": {"this_property": ["r²SCAN single point, 2 runs (18 atoms): 18 s (48 k-points) and 25 s (150 k-points) on 4 vCPUs.", "r²SCAN single point with band energies (18 atoms, 48 k-points, bands at 72 k-points): 14 s on 16 vCPUs (Intel Xeon).", "r²SCAN single point with band energies, 2 runs (18 atoms, 48 k-points): 28 s (bands at 27 k-points) and 45 s (bands at 35 k-points) on 4 vCPUs.", "r²SCAN+SOC single point with band energies (18 atoms, 48 k-points, with a search for the band edges): 7.5 min on 16 vCPUs (Intel Xeon).", "Together these used 2.2 vCPU-hours."]}}